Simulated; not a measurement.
{"formula": "Y3Rh5B2", "space_group": "P4/mbm", "property": "Bader charges", "method": {"name": "r²SCAN, with Bader's analysis of the density", "program": "our DFT code", "known_error": "In our tests on over 100 crystals, our DFT code's and VASP's mean charges of an element differed by 0.01 e in the median, and by about 0.3 e at most, in perchlorates, where our DFT code's match a calculation with all the electrons."}, "notes": ["Sites are numbered by element in the order of the structure's list, and are given only where an element's atoms differ by 0.05 e or more.", "A Bader charge is not an oxidation state: in a salt it's usually smaller, and in an alloy it also counts how the atoms share the space.", "Our own script averages the atoms' charges, and gives any maximum of the density on a bond between two like atoms of a non-metal or metalloid to those atoms.", "Electrons between the atoms, as in an electride, count as an atom's unless the density has a maximum there."], "values": {"mean_charges_e": {"Y": 1.65, "Rh": -0.93, "B": -0.15}, "charges_of_unlike_sites_e": {"Y1": 1.56, "Y2": 1.7, "Rh1": -0.54, "Rh2": -1.03}, "mean_basin_volumes_Å3": {"Y": 13.9, "Rh": 19.5, "B": 8.3}}, "structure": {"cell": {"a": 9.807, "c": 3.237}, "sites": [["Y", "2a", 0, 0, 0], ["Y", "4g", 0.1745, 0.6745, 0], ["Rh", "2c", 0, 0.5, 0.5], ["Rh", "8j", 0.0715, 0.2325, 0.5], ["B", "4g", 0.3799, 0.8799, 0]], "relaxed_in": "r²SCAN", "starting_structure": "a calculated one from the Alexandria database"}, "ground_state": {"method": "r²SCAN", "program": "our DFT code", "energy_above_hull_meV_per_atom": 10, "magnetic_order": "none"}, "run_times": {"this_property": ["Our DFT code, r²SCAN single point with Bader charges (20 atoms, 288 k-points): 26 s on 16 vCPUs (Intel Xeon)."]}}